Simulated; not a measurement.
{"formula": "V3AsTe3", "space_group": "P6_3/m", "property": "magnetic ground state among collinear orders", "method": {"name": "r²SCAN", "program": "dft", "known_error": "On insulators without a U in our tests, it told rightly whether a magnet has a net moment or is an antiferromagnet in 124 of 135, missed measured ordered moments by 0.4 μB on average, and gave an order to 9 of 22 that really have none. Its competing phases and elements may have used one too. Put on one zero, their energies agreed within 0.13 meV per atom in nine of ten, but about one magnetic run in fifty ended in another state."}, "notes": ["The moments are spins alone, and a site's is that within a sphere whose radius is about 0.4 of its atom's shortest bond.", "The values with spin–orbit coupling rest on a further run, with no atom moved and the spins started along c. All the others leave it out."], "caution": "Some of these results are doubtful; see the notes after them.", "structure": {"cell": {"a": 10.205, "c": 3.775}, "sites": [["V", "6h", 0.5073, 0.1584, 0.25], ["As", "2c", "1/3", "2/3", 0.25], ["Te", "6h", 0.3436, 0.3097, 0.25]], "relaxed_in": "r²SCAN", "starting_structure": "a calculated one, made by putting other elements into a structure from the Materials Project or the Crystallography Open Database and relaxing it with the learned potential PET-OMat"}, "values": {"magnetic_order": "antiferromagnetic", "kind_of_order_is_decided_in_this_method": true, "net_moment_μB_per_formula_unit": 0.0, "site_moments_μB": {"V": [1.66, -1.66], "As": [0.12, -0.12]}, "with_spin_orbit": {"sizes_of_spin_moments_μB": {"V": 1.66}}, "without_it_on_the_same_k_points": {"sizes_of_spin_moments_μB": {"V": 1.66}}, "list_of_orders": [{"order": "the ground state's order (spins opposed in none of the V–V pairs at 2.95 Å, none at 3.81 Å and all at 3.83 Å)", "energy_meV_per_magnetic_atom": -31}, {"order": "spins opposed in none of the V–V pairs at 2.95 Å, all at 3.81 Å and half at 3.83 Å", "energy_meV_per_magnetic_atom": -10.3}, {"order": "parallel spins", "energy_meV_per_magnetic_atom": 0}, {"order": "spins opposed in 2/3 of the V–V pairs at 2.95 Å, all at 3.81 Å and half at 3.83 Å", "energy_meV_per_magnetic_atom": 5.0}]}, "ground_state": {"method": "r²SCAN", "program": "dft", "energy_above_hull_meV_per_atom": 38}, "notes_on_the_results": {"notes": ["By their coarse meshes of k-points, the list's energies can be several meV off.", "Spins are parallel out to 2.96 Å, and opposed in all of the V–V pairs at 3.68 Å and in none at 3.78 Å. The spins form alternating (001) layers, 1.9 Å apart.", "This is the lowest state found from 14 collinear starts. The list's distances and energies, per V, are from rougher runs with fewer k-points, on the structure relaxed from parallel spins. With the two compared states relaxed and with the full k-points, this state lies 44 meV per V below parallel spins. The list leaves out further states, from +22 up. In the list, the states at −10.3, 0 and +5.0 are metals.", "Without a U, the gap in r²SCAN of a compound with moments on an open d shell can be several times too narrow."]}}